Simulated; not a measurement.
{"formula": "Mg3ZrAu2", "space_group": "Pmc2_1", "property": "Mössbauer parameters", "of": {"nucleus": "197Au"}, "method": {"name": "r²SCAN", "program": "dft", "known_error": "Those of linear gold(I) were 11 to 38% too small, and those of square-planar gold(III) up to 1.9 mm/s off, most of all where the measured one is near zero."}, "notes": ["Spin–orbit coupling is left out, which can move the gradients at and beside Au. In our tests it moved some heavy elements' by next to nothing, and Bi's in Bi₂Se₃ by over half.", "The line was fitted to shifts from −1.47 to +2.45 mm/s, so one outside that range may be further off."], "caution": "The crystal's structure or ground state is in some doubt; see the notes after the results.", "structure": {"cell": {"a": 4.61, "b": 8.464, "c": 5.918}, "sites": [["Mg", "2a", 0, 0.0463, 0], ["Mg", "2a", 0, 0.309, 0.3456], ["Mg", "2b", 0.5, 0.1724, 0.7182], ["Zr", "2b", 0.5, 0.4744, 0.0546], ["Au", "2a", 0, 0.3582, 0.8049], ["Au", "2b", 0.5, 0.1508, 0.2545]], "relaxed_in": "r²SCAN", "starting_structure": "a calculated one from the Alexandria database"}, "values": {"sites": {"Au1": {"isomer_shift_mm_per_s": null, "quadrupole_splitting_mm_per_s": -2.57, "Vzz_1e21_V_per_m2": -22.3, "asymmetry": 0.74, "Vzz_axis": "along a"}, "Au2": {"isomer_shift_mm_per_s": null, "quadrupole_splitting_mm_per_s": 1.97, "Vzz_1e21_V_per_m2": 17.8, "asymmetry": 0.51, "Vzz_axis": "at 83° to its shortest bond (to Mg)"}}}, "ground_state": {"method": "r²SCAN", "program": "dft", "energy_above_hull_meV_per_atom": 39, "magnetic_order": "none"}, "notes_on_the_results": {"notes": ["The parameters are for atoms at rest. Velocities are for the γ ray of 77.3 keV. The splitting has the sign of eQVzz, for the ground level's tabulated quadrupole moment Q of +547 mb (Stone, IAEA, INDC(NDS)-0833, 2021). A site's number counts its element's sites in the structure's order.", "At Au1 the isomer shift comes out as +5.68 mm/s.", "At Au2 the isomer shift comes out as +5.31 mm/s.", "By Löwdin's projections in the DFT code, Au1's d orbitals hold 9.69 electrons, and dxy + dx²−y² − (dxz + dyz)/2 − dz² is +0.05, with z along the axis of Vzz; Au2's d orbitals hold 9.79 electrons, and dxy + dx²−y² − (dxz + dyz)/2 − dz² is −0.02, with z along the axis of Vzz. These counts move charge from anions to cations, so they compare only between sites with like neighbours, and to about 0.03 electron. A positive imbalance makes Vzz more positive, but uneven p orbitals, which aren't counted, often outweigh it.", "The isomer shift is against a source in Pt, from the density at the nucleus by a straight line that is fitted to the measured shifts of 12 sites. It misses those by nearly a fifth of their range, so the shift isn't given as a value.", "The remaining notes are on the crystal's structure and ground state.", "Started from a learned potential's guess instead, DFT relaxes the crystal into another form, with space group Pmc2_1 and 19.72 Å³ per atom, which is 9 meV per atom lower, and which the energy above the hull doesn't count."]}, "run_times": {"this_property": ["r²SCAN single point with electric field gradients (12 atoms, 800 k-points): 2.8 min on 4 vCPUs (Intel Xeon).", "r²SCAN single point with electric field gradients on a coarser k-mesh as a check (12 atoms, 378 k-points): 90 s on 4 vCPUs (Intel Xeon).", "r²SCAN single point (12 atoms, 378 k-points): 61 s on 4 vCPUs (AMD EPYC).", "Together these used 21 vCPU-minutes."]}}